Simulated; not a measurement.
{"material": "CuZn(110) on N-ended MoN(11−20) (δ-MoN structure)", "family": "metal films on conducting carbides and nitrides", "design": {"metal": "CuZn(110)", "substrate": "MoN(11-20):N"}, "interface": "CuZn(110) on N-ended MoN(11−20) (δ-MoN structure)", "metal_structure": "caesium chloride", "model": "A clean film on a clean face, at 0 K. It is strained to a common cell with at least six of its atoms to a layer, and never to a smaller one or a multiple of that, even where the two lattices match, so it usually meets the face at many different sites. The work of adhesion is the work to part them, or twice the metal's surface energy if that is less. The contact angle follows from it by the Young–Dupré equation.", "method": "r²SCAN+rVV10 with PAW at 450 eV, in the DFT code. The learned potential PET-MAD searched for the face's reconstruction and the film's placing, and DFT relaxed the lowest that it found, with the ceramic's lower half held and the film's outer layers rigid. There is no dipole correction. Each material's crystal and surface energy, and an insulator's band edges, were calculated once beforehand, and aren't among this design's timed runs.", "check_against_measurements": {"summary": "The work of adhesion was compared with published wetting, mostly read at second hand (Samsonov 1980, Xiao 1996, Nicholas 1998, Frage 2002, and others). Nearly all is of liquid drops, whose works were divided by 0.78, the median ratio of the liquids' measured tensions to the calculated surface energies. Only six pairs on these crystals were scored, too few for a verdict. Changes between Ag, Cu, Co and Ni on TiN were 0.89 J/m² off, against 1.68 for predicting none. The one change of substrate was 2.7 J/m² off, against a single doubtful angle for Co on ZrN, so the least change is supported only for a change of metal. On TiN and TiC, Ag, Cu, Co and Sn came out 0.5 to 1.2 J/m² too high. Pairs that reacted in the laboratory or were disputed were left out, though some are allowed here, such as Co on TiC. The angle was not scored, and the height is unchecked. Those six are all on the rock salt structure. Two that were found later, Cu on Mo₂C and Ag on Ti₂SnC, were missed by 0.1 and 0.2 J/m². The second was calculated to wet fully, so its value is just twice silver's surface energy. The other structures are unchecked, as are films of Sb, Bi and compounds.", "properties": {"work of adhesion": {"bar": "missed, with an error in a change of 1.30 J/m² where at most 0.45 was allowed, on 4 independent changes where 8 were needed", "least_change_taken_as_resolved": "1.5 J/m²"}}}, "known_limit": "The work to part is the strained film's, while the metal's surface energy is the unstrained one. The contact angle, the cap on the work of adhesion and any interface energy therefore mix the two, and may be biased where the strain changes the film's area by over 5%, as it does in this cell. The size of that bias wasn't calculated.", "warnings": ["This face's ending names its highest atoms, or an ionic crystal's highest cation, which needn't make up its whole outer plane.", "The film is perfectly ordered, and none of its elements is let gather at a face. Its contact angle is only formal."], "work_of_adhesion_J_per_m2": 1.12, "work_to_part_J_per_m2": 1.12, "work_to_part_before_sides_relax_J_per_m2": 2.14, "work_to_part_by_PET_MAD_J_per_m2": 0.95, "given_back_as_sides_relax_J_per_m2": {"film": 0.37, "ceramic": 0.65}, "contact_angle_degrees": 108, "metal_surface_energy_J_per_m2": 1.61, "ceramic_surface_energy_mean_of_both_faces_J_per_m2": 2.89, "first_layer_above_highest_ceramic_atom_angstrom": 1.09, "first_layer_to_nearest_ceramic_atom": {"Cu–Mo": {"least_angstrom": 2.81, "mean_angstrom": 2.96, "film_atoms": 10, "film_atoms_near_the_least": 8, "near_means_within_angstrom": 0.35}, "Cu–N": {"least_angstrom": 1.96, "mean_angstrom": 2.19, "film_atoms": 10, "film_atoms_near_the_least": 8, "near_means_within_angstrom": 0.35}, "Zn–Mo": {"least_angstrom": 2.85, "mean_angstrom": 2.94, "film_atoms": 10, "film_atoms_near_the_least": 10, "near_means_within_angstrom": 0.35}, "Zn–N": {"least_angstrom": 2.11, "mean_angstrom": 2.17, "film_atoms": 10, "film_atoms_near_the_least": 10, "near_means_within_angstrom": 0.35}}, "in_the_top_angstrom_of_a_cell_of_the_bare_face": "2 N", "area_angstrom2": 111.6, "film_principal_strains": [-0.0314, -0.0352], "angle_as_laid_between_film_shortest_in_plane_bond_and_face_shortest_repeat_degrees": 54.6, "k_mesh": [5, 2, 1], "crystals": ["MoN is indexed in P63mc, with a = 5.723 Å, c = 5.630 Å, as DFT relaxed it. It started from the Crystallography Open Database's entry 1532798, which PET-MAD relaxed first.", "CuZn is indexed in Pm-3m, with a = 2.906 Å, as DFT relaxed it. It started from the Crystallography Open Database's entry 9008814, which PET-MAD relaxed first."], "structure_relaxed_by_PET_MAD": {"cell_angstrom": [[0.0, -5.63, 0.0], [19.827, 0.0, 0.0], [0.0, 0.0, 26.882]], "elements": ["Mo", "Mo", "Mo", "Mo", "N", "N", "N", "N", "N", "N", "N", "N", "Mo", "Mo", "Mo", "Mo", "Mo", "Mo", "N", "N", "N", "N", "N", "N", "Mo", "Mo", "Mo", "Mo", "N", "N", "Mo", "Mo", "Mo", "Mo", "Mo", "Mo", "N", "N", "N", "N", "N", "N", "N", "N", "Mo", "Mo", "Mo", "Mo", "N", "N", "N", "N", "N", "N", "Mo", "Mo", "Mo", "Mo", "Mo", "Mo", "Mo", "Mo", "N", "N", "Mo", "Mo", "Mo", "Mo", "N", "N", "N", "N", "N", "N", "N", "N", "Mo", "Mo", "Mo", "Mo", "N", "N", "N", "N", "Mo", "Mo", "N", "N", "Mo", "Mo", "Mo", "Mo", "Mo", "Mo", "N", "N", "Zn", "Zn", "Zn", "Zn", "Zn", "Zn", "Zn", "Zn", "Zn", "Zn", "Cu", "Cu", "Cu", "Cu", "Cu", "Cu", "Cu", "Cu", "Cu", "Cu", "Zn", "Zn", "Zn", "Zn", "Zn", "Zn", "Zn", "Zn", "Zn", "Zn", "Cu", "Cu", "Cu", "Cu", "Cu", "Cu", "Cu", "Cu", "Cu", "Cu", "Zn", "Zn", "Zn", "Zn", "Zn", "Zn", "Zn", "Zn", "Zn", "Zn", "Cu", "Cu", "Cu", "Cu", "Cu", "Cu", "Cu", "Cu", "Cu", "Cu", "Zn", "Zn", "Zn", "Zn", "Zn", "Zn", "Zn", "Zn", "Zn", "Zn", "Cu", "Cu", "Cu", "Cu", "Cu", "Cu", "Cu", "Cu", "Cu", "Cu"], "positions_angstrom": [[12.32, -2.885, 12.493], [2.341, -2.866, 12.55], [17.428, -0.066, 12.493], [7.581, -0.058, 12.547], [15.85, -1.322, 12.353], [5.896, -1.294, 12.463], [13.895, -4.138, 12.347], [4.022, -4.11, 12.463], [16.959, -4.246, 13.749], [8.305, -4.23, 13.64], [12.751, -1.436, 13.753], [1.605, -1.414, 13.638], [12.424, 0.038, 12.46], [2.475, 0.04, 12.54], [17.32, -2.778, 12.453], [7.439, -2.778, 12.534], [15.004, -2.795, 11.121], [5.106, -2.786, 11.215], [13.209, -1.501, 11.127], [3.283, -1.506, 11.225], [16.533, -4.316, 11.126], [6.633, -4.322, 11.226], [10.812, -4.242, 12.424], [0.871, -4.228, 12.357], [-0.016, 0.017, 11.178], [9.953, 0.021, 11.157], [19.789, -2.802, 11.163], [9.929, -2.804, 11.179], [18.932, -1.428, 12.425], [9.047, -1.414, 12.35], [14.738, -5.611, 11.124], [4.808, -5.6, 11.217], [17.273, -2.808, 9.727], [7.345, -2.809, 9.776], [12.47, -5.623, 9.729], [2.573, -5.625, 9.776], [10.697, -1.38, 9.754], [0.777, -1.371, 9.767], [19.044, -4.191, 9.751], [9.137, -4.182, 9.763], [14.018, -4.172, 9.692], [4.131, -4.168, 9.74], [15.725, -1.354, 9.692], [5.785, -1.352, 9.74], [17.416, -5.621, 9.601], [7.503, -5.621, 9.601], [12.324, -2.806, 9.601], [2.41, -2.806, 9.601], [18.174, -1.539, 8.288], [8.261, -1.539, 8.288], [11.565, -4.354, 8.288], [1.652, -4.354, 8.288], [16.521, -4.176, 8.288], [6.608, -4.176, 8.288], [10.049, -2.806, 8.288], [0.136, -2.806, 8.288], [14.87, -0.02, 8.288], [4.957, -0.02, 8.288], [14.87, -2.835, 8.288], [4.957, -2.835, 8.288], [19.691, -5.621, 8.288], [9.777, -5.621, 8.288], [13.218, -1.361, 8.288], [3.305, -1.361, 8.288], [12.362, -2.816, 6.882], [2.448, -2.816, 6.882], [17.377, -0.001, 6.88], [7.464, -0.001, 6.88], [15.754, -1.372, 6.889], [5.84, -1.372, 6.889], [13.986, -4.188, 6.888], [4.072, -4.188, 6.888], [18.964, -4.133, 6.86], [9.051, -4.133, 6.86], [10.774, -1.318, 6.861], [0.861, -1.318, 6.861], [12.428, -5.617, 6.649], [2.514, -5.617, 6.649], [17.312, -2.8, 6.65], [7.398, -2.8, 6.65], [13.339, -1.473, 5.532], [3.426, -1.473, 5.532], [11.457, -4.289, 5.5], [1.543, -4.289, 5.5], [14.985, -2.859, 5.676], [5.072, -2.859, 5.676], [16.4, -4.289, 5.532], [6.487, -4.289, 5.532], [19.663, -0.094, 5.665], [9.75, -0.094, 5.665], [0.164, -2.909, 5.664], [10.077, -2.909, 5.664], [14.755, -0.044, 5.676], [4.842, -0.044, 5.676], [18.282, -1.473, 5.5], [8.369, -1.473, 5.5], [16.518, -5.757, 15.304], [13.225, -5.589, 15.314], [9.09, -5.701, 15.044], [4.97, -5.772, 14.213], [20.643, -5.661, 15.022], [16.502, -8.406, 15.306], [13.217, -8.569, 15.309], [9.088, -8.479, 15.026], [4.943, -8.587, 14.216], [20.645, -8.519, 15.045], [18.588, -7.094, 14.726], [14.82, -7.053, 14.036], [11.147, -7.082, 14.976], [7.035, -7.09, 15.099], [3.036, -7.119, 15.012], [18.584, -4.268, 14.948], [14.899, -4.247, 14.042], [11.148, -4.275, 14.736], [6.877, -4.306, 15.013], [2.872, -4.277, 15.1], [18.896, -5.709, 17.058], [14.869, -5.685, 17.243], [10.84, -5.649, 17.066], [6.784, -5.692, 17.232], [3.121, -5.706, 17.227], [18.892, -8.471, 17.056], [14.868, -8.499, 17.244], [10.838, -8.53, 17.065], [6.785, -8.519, 17.226], [3.125, -8.506, 17.232], [16.896, -7.089, 17.347], [12.816, -7.09, 17.307], [8.812, -7.099, 17.201], [4.965, -7.121, 16.418], [20.936, -7.098, 17.212], [16.918, -4.275, 17.306], [12.842, -4.273, 17.353], [8.793, -4.281, 17.216], [4.943, -4.309, 16.412], [20.926, -4.283, 17.202], [16.849, -5.687, 19.327], [12.884, -5.687, 19.327], [8.918, -5.687, 19.327], [4.953, -5.687, 19.327], [20.814, -5.687, 19.327], [16.849, -8.502, 19.327], [12.884, -8.502, 19.327], [8.918, -8.502, 19.327], [4.953, -8.502, 19.327], [20.814, -8.502, 19.327], [18.832, -7.095, 19.327], [14.866, -7.095, 19.327], [10.901, -7.095, 19.327], [6.936, -7.095, 19.327], [2.97, -7.095, 19.327], [18.832, -4.28, 19.327], [14.866, -4.28, 19.327], [10.901, -4.28, 19.327], [6.936, -4.28, 19.327], [2.97, -4.28, 19.327], [18.832, -5.687, 21.382], [14.866, -5.687, 21.382], [10.901, -5.687, 21.382], [6.936, -5.687, 21.382], [2.97, -5.687, 21.382], [18.832, -8.502, 21.382], [14.866, -8.502, 21.382], [10.901, -8.502, 21.382], [6.936, -8.502, 21.382], [2.97, -8.502, 21.382], [16.849, -7.095, 21.382], [12.884, -7.095, 21.382], [8.918, -7.095, 21.382], [4.953, -7.095, 21.382], [20.814, -7.095, 21.382], [16.849, -4.28, 21.382], [12.884, -4.28, 21.382], [8.918, -4.28, 21.382], [4.953, -4.28, 21.382], [20.814, -4.28, 21.382]]}, "structure_relaxed_by_DFT": {"cell_angstrom": [[0.0, -5.63, 0.0], [19.827, 0.0, 0.0], [0.0, 0.0, 26.882]], "elements": ["Mo", "Mo", "Mo", "Mo", "N", "N", "N", "N", "N", "N", "N", "N", "Mo", "Mo", "Mo", "Mo", "Mo", "Mo", "N", "N", "N", "N", "N", "N", "Mo", "Mo", "Mo", "Mo", "N", "N", "Mo", "Mo", "Mo", "Mo", "Mo", "Mo", "N", "N", "N", "N", "N", "N", "N", "N", "Mo", "Mo", "Mo", "Mo", "N", "N", "N", "N", "N", "N", "Mo", "Mo", "Mo", "Mo", "Mo", "Mo", "Mo", "Mo", "N", "N", "Mo", "Mo", "Mo", "Mo", "N", "N", "N", "N", "N", "N", "N", "N", "Mo", "Mo", "Mo", "Mo", "N", "N", "N", "N", "Mo", "Mo", "N", "N", "Mo", "Mo", "Mo", "Mo", "Mo", "Mo", "N", "N", "Zn", "Zn", "Zn", "Zn", "Zn", "Zn", "Zn", "Zn", "Zn", "Zn", "Cu", "Cu", "Cu", "Cu", "Cu", "Cu", "Cu", "Cu", "Cu", "Cu", "Zn", "Zn", "Zn", "Zn", "Zn", "Zn", "Zn", "Zn", "Zn", "Zn", "Cu", "Cu", "Cu", "Cu", "Cu", "Cu", "Cu", "Cu", "Cu", "Cu", "Zn", "Zn", "Zn", "Zn", "Zn", "Zn", "Zn", "Zn", "Zn", "Zn", "Cu", "Cu", "Cu", "Cu", "Cu", "Cu", "Cu", "Cu", "Cu", "Cu", "Zn", "Zn", "Zn", "Zn", "Zn", "Zn", "Zn", "Zn", "Zn", "Zn", "Cu", "Cu", "Cu", "Cu", "Cu", "Cu", "Cu", "Cu", "Cu", "Cu"], "positions_angstrom": [[12.356, -2.92, 12.449], [2.39, -2.856, 12.487], [17.377, -0.103, 12.452], [7.521, -0.041, 12.486], [15.737, -1.369, 12.442], [5.865, -1.302, 12.513], [13.998, -4.178, 12.438], [4.046, -4.118, 12.513], [16.875, -4.308, 13.765], [8.27, -4.265, 13.652], [12.846, -1.501, 13.765], [1.638, -1.45, 13.65], [12.521, -0.003, 12.486], [2.542, 0.027, 12.567], [17.222, -2.817, 12.482], [7.367, -2.787, 12.567], [14.974, -2.798, 11.107], [5.101, -2.786, 11.196], [13.21, -1.516, 11.102], [3.286, -1.506, 11.198], [16.53, -4.33, 11.102], [6.625, -4.32, 11.198], [10.868, -4.305, 12.387], [0.966, -4.288, 12.2], [-0.031, -0.023, 11.148], [9.977, -0.024, 11.18], [19.762, -2.836, 11.179], [9.94, -2.834, 11.146], [18.867, -1.486, 12.387], [8.946, -1.473, 12.206], [14.767, -5.613, 11.108], [4.81, -5.601, 11.197], [17.265, -2.812, 9.76], [7.321, -2.808, 9.794], [12.474, -5.626, 9.761], [2.592, -5.623, 9.794], [10.694, -1.372, 9.743], [0.781, -1.377, 9.764], [19.045, -4.187, 9.744], [9.132, -4.194, 9.765], [14.024, -4.175, 9.701], [4.143, -4.163, 9.742], [15.716, -1.36, 9.701], [5.77, -1.348, 9.742], [17.416, -5.621, 9.601], [7.503, -5.621, 9.601], [12.324, -2.806, 9.601], [2.41, -2.806, 9.601], [18.174, -1.539, 8.288], [8.261, -1.539, 8.288], [11.565, -4.354, 8.288], [1.652, -4.354, 8.288], [16.521, -4.176, 8.288], [6.608, -4.176, 8.288], [10.049, -2.806, 8.288], [0.136, -2.806, 8.288], [14.87, -0.02, 8.288], [4.957, -0.02, 8.288], [14.87, -2.835, 8.288], [4.957, -2.835, 8.288], [19.691, -5.621, 8.288], [9.777, -5.621, 8.288], [13.218, -1.361, 8.288], [3.305, -1.361, 8.288], [12.362, -2.816, 6.882], [2.448, -2.816, 6.882], [17.377, -0.001, 6.88], [7.464, -0.001, 6.88], [15.754, -1.372, 6.889], [5.84, -1.372, 6.889], [13.986, -4.188, 6.888], [4.072, -4.188, 6.888], [18.964, -4.133, 6.86], [9.051, -4.133, 6.86], [10.774, -1.318, 6.861], [0.861, -1.318, 6.861], [12.428, -5.617, 6.649], [2.514, -5.617, 6.649], [17.312, -2.8, 6.65], [7.398, -2.8, 6.65], [13.339, -1.473, 5.532], [3.426, -1.473, 5.532], [11.457, -4.289, 5.5], [1.543, -4.289, 5.5], [14.985, -2.859, 5.676], [5.072, -2.859, 5.676], [16.4, -4.289, 5.532], [6.487, -4.289, 5.532], [19.663, -0.094, 5.665], [9.75, -0.094, 5.665], [0.164, -2.909, 5.664], [10.077, -2.909, 5.664], [14.755, -0.044, 5.676], [4.842, -0.044, 5.676], [18.282, -1.473, 5.5], [8.369, -1.473, 5.5], [16.72, -5.801, 15.28], [13.009, -5.609, 15.294], [9.039, -5.75, 15.054], [4.961, -5.822, 14.301], [20.693, -5.682, 15.034], [16.713, -8.425, 15.291], [13.012, -8.616, 15.282], [9.036, -8.498, 15.036], [4.943, -8.638, 14.3], [20.69, -8.565, 15.051], [18.705, -7.114, 14.51], [14.872, -7.087, 14.283], [11.053, -7.118, 14.718], [7.005, -7.137, 15.069], [3.041, -7.157, 15.022], [18.676, -4.301, 14.708], [14.851, -4.285, 14.281], [11.024, -4.299, 14.51], [6.864, -4.342, 15.022], [2.897, -4.321, 15.069], [18.872, -5.74, 16.938], [14.867, -5.716, 17.038], [10.856, -5.694, 16.945], [6.83, -5.731, 17.178], [3.072, -5.737, 17.181], [18.872, -8.51, 16.94], [14.862, -8.53, 17.041], [10.857, -8.556, 16.941], [6.831, -8.552, 17.181], [3.072, -8.546, 17.178], [16.881, -7.121, 17.335], [12.823, -7.121, 17.276], [8.852, -7.135, 17.2], [4.961, -7.159, 16.502], [20.891, -7.127, 17.171], [16.907, -4.306, 17.276], [12.849, -4.305, 17.336], [8.837, -4.313, 17.173], [4.942, -4.344, 16.501], [20.876, -4.32, 17.2], [16.848, -5.719, 19.256], [12.883, -5.719, 19.256], [8.918, -5.719, 19.256], [4.952, -5.719, 19.256], [20.814, -5.719, 19.256], [16.848, -8.534, 19.256], [12.883, -8.534, 19.256], [8.918, -8.534, 19.256], [4.952, -8.534, 19.256], [20.814, -8.534, 19.256], [18.831, -7.127, 19.256], [14.866, -7.127, 19.256], [10.9, -7.127, 19.256], [6.935, -7.127, 19.256], [2.97, -7.127, 19.256], [18.831, -4.312, 19.256], [14.866, -4.312, 19.256], [10.9, -4.312, 19.256], [6.935, -4.312, 19.256], [2.97, -4.312, 19.256], [18.831, -5.719, 21.311], [14.866, -5.719, 21.311], [10.9, -5.719, 21.311], [6.935, -5.719, 21.311], [2.97, -5.719, 21.311], [18.831, -8.534, 21.311], [14.866, -8.534, 21.311], [10.9, -8.534, 21.311], [6.935, -8.534, 21.311], [2.97, -8.534, 21.311], [16.848, -7.127, 21.311], [12.883, -7.127, 21.311], [8.918, -7.127, 21.311], [4.952, -7.127, 21.311], [20.814, -7.127, 21.311], [16.848, -4.312, 21.311], [12.883, -4.312, 21.311], [8.918, -4.312, 21.311], [4.952, -4.312, 21.311], [20.814, -4.312, 21.311]]}, "run_times": ["search of a film's placings with PET-MAD (176 atoms): 293 s on 16 vCPUs (AMD EPYC).", "r²SCAN+rVV10 relaxation of a slab, 5 runs (80 to 176 atoms): 135 to 1,379 s each on 16 vCPUs (AMD EPYC)."]}